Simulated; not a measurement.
{"material": "amorphous SiO₂/largely crystalline HfO₂ with an oxide layer of 75% Ce and 25% Lu", "family": "dipole layers between amorphous silica and largely crystalline hafnia", "design": {"dopant": "Lu", "codopant": "Ce", "share": 75}, "added_cations_1e14_per_cm2": {"Ce": 5.44, "Lu": 1.81}, "method": "Learned potentials made this structure. NEP89 quenched the two films, and PET-MAD relaxed them, and then, with every mass set to 25 u, melted the middle of the stack at 5000 K, held it at 3200 K for 4.5 ps, cooled it to 1400 K in 9 ps and then to 100 K, and relaxed it. r²SCAN at 500 eV (PAW, Γ point, dipole correction) then relaxed it for up to 12 steps, towards 0.12 eV/Å. Atoms tagged 0 stayed where the potentials put them, and those tagged 2 moved as one body. The undoped stacks' and crystalline oxides' values were calculated beforehand in the DFT code, with the same PAW files. A threshold shift is the vacuum step of a blank, which is the same stack with a layer of HfO₂, less this stack's.", "check_against_measurements": "This method missed its check: for six elements, differences between mean shifts were 0.32 V off, where 0.25 was allowed and predicting no change gives 0.44. That supports a large change's direction, and not its size. The other quantities are unchecked. No measured shift was compared for Ce. No measured shift was compared for Lu.", "limits": "There is no silicon channel, gate metal or fixed charge, and the layer was put at the interface by hand. The potentials have no explicit long-range electrostatics. PET-MAD's energies favour large dipoles more than r²SCAN's do, so it probably exaggerates differences between layers. The slab's free faces can set its gap. The melt's height is fixed by an assumed volume for each oxide, which the added thickness mostly repeats.", "note": "This is one small glass. Its step scatters from glass to glass by 0.6 to 1.2 V, depending on the layer, so only the mean of many is a prediction. A state's shares are as the DFT code divides it among the atoms, and another division would give other shares.", "zero_of_the_shifts": "The blank only adds HfO₂ to HfO₂, which should shift nothing, yet its vacuum step lies 0.26 ± 0.05 V from that of the stack with no layer, for an unknown cause. So the zero of these shifts is unsure by about that much, and those from the blank were mostly more negative than the measured ones.", "threshold_shift_of_all_cells_V": {"mean": -0.427, "standard_error": 0.062, "cells": 127, "mean_from_the_stack_with_no_layer": -0.159}, "r2SCAN": {"vacuum_step_hafnia_less_silica_eV": -0.802, "slab_gap_eV": 1.45, "highest_filled_state_shares": {"O": 0.95, "Si": 0.0, "Hf": 0.04, "Lu": 0.0, "Ce": 0.0}, "lowest_empty_state_shares": {"O": 0.03, "Si": 0.0, "Hf": 0.0, "Lu": 0.0, "Ce": 0.96}, "threshold_shift_V": -0.493, "largest_force_left_eV_per_angstrom": 0.293, "dopants": {"Ce": {"effective_coordination_number": 5.36, "oxygen_bond_angstrom": 2.257, "share_of_its_oxygens_on_Si": 0.35, "share_of_its_oxygens_on_Hf": 0.43}, "Lu": {"effective_coordination_number": 5.39, "oxygen_bond_angstrom": 2.182, "share_of_its_oxygens_on_Si": 0.25, "share_of_its_oxygens_on_Hf": 0.58}}, "Si_O_Si_bridges": 43, "oxygens_on_one_Si": 10, "O_O_bonds": 0}, "structure_from_the_learned_potentials": {"cell_angstrom": [10.5, 10.5, 29.0], "elements": "O O Si O O O O Si O O O Si O O O Si O Si Si O O O O O O O Si O Si Si O O O Si O O Si O Si O Si O O O O Si O O Si O Si O O O O Si O O Si O O Si Si O O Si Si O Si Si O O O O Hf O O O O O O O O O Hf Hf O Hf Hf O O Hf O Hf O O O Hf O Hf Hf O O O O O O Hf Hf O O O Hf Hf O O Hf O Hf O O Hf O O O Hf O O O O Hf Hf O Hf O O O Hf O O O O Hf Hf Lu O O Ce Ce O Ce Ce O O O O O Ce O Ce O O O O O O Lu", "tags": "10001001100001100100101100100110101011111001100111110011100001001111001122121112221222121112211211212121222122111212121122221221111222112111212111111111111111111111111", "positions_angstrom": [[6.186, 8.606, 9.663], [10.329, 9.98, 5.233], [3.38, 1.358, 5.936], [6.757, 5.049, 8.13], [0.866, 9.408, 9.634], [6.169, 8.656, 5.433], [4.841, 9.188, 7.615], [2.165, 9.179, 10.574], [6.162, 2.503, 16.604], [3.032, 5.545, 5.008], [8.821, 7.913, 5.309], [7.364, 7.682, 5.976], [7.902, 3.769, 6.161], [9.003, 5.04, 9.693], [2.776, 2.167, 10.011], [0.332, 0.782, 6.052], [10.494, 8.426, 7.341], [4.054, 2.146, 8.996], [10.331, 9.633, 8.431], [9.469, 2.91, 8.157], [6.346, 0.446, 12.232], [4.723, 3.605, 8.757], [4.665, 6.586, 8.6], [5.233, 1.344, 9.854], [10.488, 4.592, 6.453], [1.016, 7.548, 5.042], [10.024, 3.805, 9.402], [3.54, 8.05, 5.67], [9.413, 3.357, 6.597], [0.832, 7.288, 12.568], [8.154, 1.934, 18.29], [0.295, 0.471, 7.655], [10.225, 3.044, 10.778], [10.304, 8.426, 5.711], [1.837, 7.89, 11.469], [1.853, 0.997, 5.616], [8.828, 6.131, 10.848], [8.378, 7.494, 10.182], [2.723, 1.615, 11.571], [9.899, 2.796, 14.025], [6.465, 10.242, 13.736], [9.912, 2.078, 5.729], [6.963, 6.157, 5.673], [4.204, 1.873, 12.195], [0.896, 4.575, 8.924], [3.625, 4.202, 5.774], [1.872, 6.428, 7.174], [10.172, 6.368, 11.745], [7.689, 8.438, 9.062], [3.512, 8.758, 9.768], [5.36, 5.113, 8.984], [7.904, 0.2, 14.355], [3.558, 1.579, 7.543], [3.666, 2.724, 5.085], [1.645, 6.036, 13.278], [4.774, 8.224, 8.926], [0.342, 8.419, 13.565], [4.324, 0.111, 5.469], [2.386, 6.914, 5.69], [5.187, 4.408, 6.142], [7.48, 7.823, 7.576], [6.3, 4.603, 11.834], [4.714, 9.126, 6.014], [2.556, 3.998, 6.998], [6.484, 3.026, 11.556], [5.62, 1.633, 11.444], [2.011, 5.897, 14.926], [2.401, 0.011, 11.474], [6.7, 4.818, 6.519], [1.29, 4.928, 7.409], [5.59, 5.116, 13.173], [8.764, 9.664, 8.922], [6.393, 5.552, 23.928], [1.143, 8.306, 22.167], [6.385, 3.086, 18.642], [1.135, 5.578, 21.976], [8.916, 6.26, 14.391], [1.04, 4.517, 18.352], [6.396, 4.407, 20.307], [4.647, 8.308, 22.155], [4.646, 0.333, 21.97], [6.394, 0.302, 23.923], [1.197, 7.285, 18.32], [2.891, 5.553, 23.921], [9.896, 9.426, 22.465], [8.142, 1.589, 23.56], [2.939, 6.949, 20.004], [8.142, 6.838, 23.557], [1.102, 0.574, 19.767], [5.167, 9.991, 18.124], [2.933, 4.478, 20.315], [4.643, 1.591, 23.554], [4.642, 3.056, 22.165], [4.65, 0.551, 19.886], [4.669, 7.412, 18.247], [9.893, 7.991, 23.992], [9.861, 6.921, 20.021], [9.852, 8.398, 18.596], [6.391, 7.993, 23.979], [4.637, 5.839, 19.782], [4.643, 6.843, 23.549], [8.136, 9.658, 18.38], [6.391, 2.743, 23.988], [6.379, 9.628, 20.342], [1.139, 3.054, 22.164], [9.89, 5.549, 23.928], [8.149, 8.303, 22.167], [6.445, 8.406, 18.696], [9.888, 4.173, 22.457], [9.89, 2.741, 23.985], [6.383, 6.949, 20.121], [9.907, 1.684, 20.102], [8.106, 5.8, 19.872], [2.89, 4.174, 22.457], [9.889, 9.667, 20.323], [2.896, 7.992, 23.978], [2.86, 8.426, 18.414], [9.896, 0.3, 23.936], [9.859, 3.185, 18.681], [2.976, 9.617, 20.071], [2.89, 2.742, 23.984], [2.896, 9.425, 22.453], [8.149, 0.327, 21.979], [4.644, 5.578, 21.972], [9.816, 4.422, 20.332], [1.141, 1.589, 23.556], [2.898, 0.301, 23.921], [4.787, 4.501, 18.214], [8.093, 4.499, 18.312], [1.036, 1.999, 18.153], [8.167, 0.549, 19.851], [6.393, 4.174, 22.459], [8.14, 3.05, 22.164], [1.14, 6.84, 23.556], [7.177, 3.387, 14.486], [4.609, 1.891, 18.376], [8.14, 5.577, 21.975], [1.187, 5.862, 19.835], [3.012, 9.776, 16.674], [3.228, 2.307, 16.222], [1.138, 0.331, 21.975], [2.827, 1.617, 20.094], [6.4, 9.426, 22.454], [4.437, 0.692, 16.544], [2.89, 3.19, 18.614], [0.74, 4.96, 15.357], [3.326, 4.993, 15.139], [5.334, 4.214, 15.409], [0.228, 3.927, 12.695], [1.78, 2.442, 12.571], [9.015, 5.799, 16.276], [0.874, 9.193, 15.586], [5.37, 0.334, 14.826], [6.62, 5.895, 15.728], [0.92, 9.748, 18.23], [8.06, 7.127, 18.204], [7.744, 5.491, 11.924], [8.159, 1.936, 15.509], [9.635, 3.356, 16.593], [1.106, 2.654, 15.81], [0.234, 0.776, 15.591], [5.579, 5.285, 10.555], [2.105, 7.359, 15.566], [9.855, 8.042, 16.521], [6.373, 8.658, 13.576], [6.407, 1.668, 20.124], [6.946, 6.727, 13.807]]}, "structure_after_r2SCAN": {"cell_angstrom": [10.5, 10.5, 29.0], "elements": "O O Si O O O O Si O O O Si O O O Si O Si Si O O O O O O O Si O Si Si O O O Si O O Si O Si O Si O O O O Si O O Si O Si O O O O Si O O Si O O Si Si O O Si Si O Si Si O O O O Hf O O O O O O O O O Hf Hf O Hf Hf O O Hf O Hf O O O Hf O Hf Hf O O O O O O Hf Hf O O O Hf Hf O O Hf O Hf O O Hf O O O Hf O O O O Hf Hf O Hf O O O Hf O O O O Hf Hf Lu O O Ce Ce O Ce Ce O O O O O Ce O Ce O O O O O O Lu", "tags": "10001001100001100100101100100110101011111001100111110011100001001111001122121112221222121112211211212121222122111212121122221221111222112111212111111111111111111111111", "positions_angstrom": [[6.21, 8.619, 9.66], [10.329, 9.98, 5.233], [3.38, 1.358, 5.936], [6.757, 5.049, 8.13], [0.868, 9.351, 9.634], [6.169, 8.656, 5.433], [4.841, 9.188, 7.615], [2.175, 9.124, 10.57], [6.274, 1.569, 16.229], [3.032, 5.545, 5.008], [8.821, 7.913, 5.309], [7.364, 7.682, 5.976], [7.902, 3.769, 6.161], [9.091, 5.123, 9.418], [2.781, 2.161, 10.045], [0.332, 0.782, 6.052], [10.494, 8.426, 7.341], [4.035, 2.151, 8.988], [10.331, 9.633, 8.431], [9.469, 2.91, 8.157], [6.304, 0.15, 11.982], [4.723, 3.605, 8.757], [4.695, 6.58, 8.687], [5.208, 1.278, 9.758], [10.488, 4.592, 6.453], [1.016, 7.548, 5.042], [10.056, 3.826, 9.347], [3.54, 8.05, 5.67], [9.413, 3.357, 6.597], [0.984, 6.972, 12.451], [8.353, 0.839, 17.911], [0.295, 0.471, 7.655], [10.148, 3.112, 10.748], [10.304, 8.426, 5.711], [1.932, 7.794, 11.455], [1.853, 0.997, 5.616], [8.933, 6.062, 10.681], [8.405, 7.461, 10.173], [2.738, 1.56, 11.588], [9.814, 2.285, 13.815], [6.461, 9.722, 13.345], [9.912, 2.078, 5.729], [6.963, 6.157, 5.673], [4.262, 1.751, 12.154], [0.972, 4.522, 8.924], [3.625, 4.202, 5.774], [1.872, 6.428, 7.174], [10.315, 6.195, 11.546], [7.706, 8.426, 9.067], [3.525, 8.771, 9.754], [5.378, 5.094, 9.014], [7.822, -0.237, 14.071], [3.558, 1.579, 7.543], [3.666, 2.724, 5.085], [1.801, 5.698, 13.128], [4.798, 8.232, 8.937], [0.406, 7.929, 13.562], [4.324, 0.111, 5.469], [2.386, 6.914, 5.69], [5.187, 4.408, 6.142], [7.48, 7.823, 7.576], [6.471, 4.376, 11.747], [4.714, 9.126, 6.014], [2.556, 3.998, 6.998], [6.605, 2.783, 11.489], [5.634, 1.45, 11.335], [2.263, 5.274, 14.715], [2.391, -0.042, 11.467], [6.7, 4.818, 6.519], [1.29, 4.928, 7.409], [6.004, 4.745, 13.234], [8.772, 9.66, 8.934], [6.555, 4.368, 23.623], [1.304, 7.122, 21.862], [6.582, 1.967, 18.344], [1.296, 4.394, 21.671], [9.219, 5.346, 14.053], [1.237, 3.408, 18.083], [6.532, 3.254, 19.996], [4.808, 7.124, 21.85], [4.807, -0.851, 21.666], [6.555, -0.882, 23.618], [1.274, 6.145, 18.087], [3.052, 4.369, 23.617], [10.057, 8.242, 22.16], [8.303, 0.405, 23.255], [3.093, 5.842, 19.669], [8.303, 5.654, 23.252], [1.292, -0.551, 19.494], [5.424, 8.963, 17.717], [3.136, 3.355, 20.005], [4.804, 0.407, 23.249], [4.803, 1.872, 21.86], [4.832, -0.603, 19.56], [4.787, 6.316, 17.891], [10.054, 6.807, 23.687], [10.011, 5.76, 19.827], [9.99, 7.241, 18.401], [6.552, 6.809, 23.674], [4.784, 4.741, 19.508], [4.804, 5.659, 23.244], [8.302, 8.539, 18.083], [6.552, 1.559, 23.684], [6.5, 8.458, 20.004], [1.3, 1.87, 21.859], [10.052, 4.365, 23.623], [8.31, 7.119, 21.862], [6.597, 7.294, 18.301], [10.05, 2.989, 22.152], [10.051, 1.557, 23.68], [6.521, 5.818, 19.754], [10.046, 0.532, 19.818], [8.256, 4.655, 19.604], [3.051, 2.99, 22.152], [10.055, 8.521, 20.037], [3.058, 6.808, 23.674], [2.966, 7.247, 18.041], [10.058, -0.884, 23.632], [10.099, 2.049, 18.402], [3.143, 8.477, 19.675], [3.052, 1.558, 23.68], [3.057, 8.241, 22.149], [8.31, -0.857, 21.674], [4.806, 4.394, 21.667], [9.983, 3.259, 20.03], [1.303, 0.405, 23.252], [3.059, -0.883, 23.616], [5.032, 3.511, 17.833], [8.229, 3.392, 18.004], [1.21, 0.849, 17.939], [8.34, -0.589, 19.55], [6.554, 2.99, 22.154], [8.301, 1.865, 21.86], [1.301, 5.656, 23.251], [7.67, 3.355, 15.154], [4.805, 0.853, 18.11], [8.302, 4.393, 21.671], [1.341, 4.724, 19.574], [3.11, 8.981, 16.447], [3.282, 1.391, 16.017], [1.3, -0.853, 21.671], [3.023, 0.471, 19.824], [6.561, 8.242, 22.149], [4.593, -0.205, 16.247], [3.002, 2.037, 18.317], [1.048, 4.206, 15.02], [3.631, 4.418, 14.833], [5.623, 3.894, 15.56], [-0.002, 3.799, 12.753], [1.793, 2.307, 12.656], [9.136, 4.828, 16.068], [0.971, 8.468, 15.593], [5.252, -0.538, 14.414], [6.853, 5.77, 15.732], [1.034, 8.623, 17.931], [8.295, 6.006, 17.996], [7.922, 5.251, 11.708], [8.393, 1.212, 15.435], [9.994, 2.466, 16.362], [1.336, 1.839, 15.224], [0.239, 0.06, 15.256], [5.627, 5.132, 10.606], [2.333, 6.59, 15.627], [9.974, 7.029, 16.277], [6.628, 8.174, 13.004], [6.611, 0.522, 19.794], [7.318, 6.378, 13.763]]}, "run_times": ["melt and quench of 2 cells with the learned potential PET-MAD, 64 runs (167 atoms): 2,022 to 11,481 s each on 4 vCPUs (AMD EPYC, Intel Xeon).", "r²SCAN relaxation, 128 runs (167 atoms): 419 to 11,751 s each on 16 vCPUs (AMD EPYC, Intel Xeon).", "HSE06 single point, 4 runs (167 atoms): 603 to 1,278 s each on 16 vCPUs (AMD EPYC, Intel Xeon)."]}